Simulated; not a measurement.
{"material": "amorphous Hf₈₉Al₁₁ oxide", "family": "amorphous high-κ oxides", "design": {"base": "Hf", "second": "Al", "second_percent": 11, "third": null, "third_percent": 0, "fourth": null, "fourth_percent": 0, "nitrogen": 0}, "nominal_atomic_percent": {"Al": 3.74, "Hf": 30.22, "O": 66.04}, "method": "One cell of this glass, which learned potentials quenched from the melt and DFT then relaxed. One cell's values scatter about the glass's. Springs kept the hot anions from pairing. So fast a quench leaves more disorder than a real glass has, and the composition may really crystallise or unmix. VASP then calculated the cells in r²SCAN+rVV10 at one k-point, without spin. A cell counts as relaxed if no force is over 0.15 eV/Å. A learned potential proposes how the ions follow a strain or a field, and directions in which it slides are pinned. That can leave one cell's modulus a fifth too high. The moduli are Voigt's averages, an upper bound. Neighbours are counted within 1.32 times the cation's usual distance to its three nearest anions, and their means are over the cations. The mean bond length averages each kind of bond's median. The formation energy is from the elements' crystals and molecules, whose runs had their own cutoff and k-meshes, with no correction. The electrons' responses are plain r²SCAN's. The spectrum is of independent electrons on a finer mesh, with the empty bands raised by HSE06's shift. Tauc's line is fitted where α is 30,000 to 200,000 per cm, and no gap is given where it ends well below the cells' lowest transitions. The index is at 633 nm, from ε∞ in a finite field, with that spectrum's dispersion.", "check_against_measurements": {"summary": "Against measurements on dense films and bulk glasses of oxides and oxynitrides, this method's mean error, and its root-mean-square error in a change, were: density 1% low and 5% (45 cases); Young's modulus 18% low and 21% (29 cases); index 1% high and 3% (34 cases); dielectric constant κ 3% low and 37% (76 cases); Tauc gap 13% low and 23% (31 cases, and 1 with no value). Over amorphous materials of all sorts, they were 1% high and 2% for 50 bond lengths, and 1% high and 13% for 53 coordination numbers. No formation energy or thermal conductivity was compared.", "properties": {"density": {"bar": "met", "least_change_taken_as_resolved": "12%"}, "Young's modulus": {"bar": "missed, with an error in a change of 21% (23% among films), against a bar of 11% and 64% for predicting no change", "least_change_taken_as_resolved": "26%"}, "refractive index": {"bar": "missed, with an error in a change of 4.1% among films, against a bar of 3.5% and 19% for predicting no change", "least_change_taken_as_resolved": "7%"}, "dielectric constant κ": {"bar": "missed, with an error in a change of 37% (45% among films), against a bar of 15% and 90% for predicting no change", "least_change_taken_as_resolved": "57%"}, "Tauc gap": {"bar": "missed, with an error in a change of 23%, against a bar of 9% and 39% for predicting no change", "least_change_taken_as_resolved": "26%"}, "mean bond length": {"bar": "missed, with an error in a change of 2.7% among films, against a bar of 2% and 22% for predicting no change", "least_change_taken_as_resolved": "4%"}, "mean coordination number": {"bar": "missed, with an error in a change of 13% (15% among films), against a bar of 10% and 69% for predicting no change", "least_change_taken_as_resolved": "17%"}}}, "atoms_in_the_cell": {"Al": 4, "Hf": 30, "O": 66}, "density_g_per_cm3": 8.521, "youngs_modulus_gpa": 137.906, "mean_coordination": 6.0, "mean_bond_length_angstrom": 2.078, "formation_energy_ev_per_atom": -3.643, "static_dielectric_constant": 15.881, "refractive_index": 2.014, "tauc_gap_ev": 5.534, "bulk_modulus_gpa": 118.401, "shear_modulus_gpa": 52.802, "electronic_dielectric_constant": 3.944, "hse06_gap_between_levels_at_gamma_ev": 5.285, "failures": [], "structure_from_the_learned_potential": {"cubic_cell_side_angstrom": 10.841, "positions_angstrom": {"Al": [[8.227, 7.341, 4.754], [2.676, 0.806, 0.929], [5.26, 10.43, 1.434], [1.82, 8.902, 5.896]], "Hf": [[1.787, 3.61, 2.294], [6.161, 7.029, 0.187], [4.817, 3.876, 4.685], [7.824, 8.036, 7.923], [7.671, 3.588, 6.229], [4.633, 4.097, 1.274], [10.427, 2.666, 7.649], [4.561, 9.661, 9.419], [2.383, 7.483, 8.489], [8.594, 10.122, 4.754], [3.094, 9.046, 3.165], [8.854, 4.887, 9.583], [9.763, 2.123, 3.724], [8.076, 9.858, 0.752], [5.163, 8.648, 5.701], [10.815, 6.876, 3.621], [8.084, 0.273, 8.416], [1.606, 0.155, 8.542], [5.864, 3.117, 9.3], [5.167, 5.898, 8.159], [9.941, 7.725, 10.57], [7.283, 2.228, 1.171], [2.744, 3.858, 7.24], [4.817, 1.264, 6.828], [7.602, 4.727, 3.073], [10.755, 9.959, 2.372], [1.463, 1.088, 5.337], [10.461, 6.034, 6.894], [1.871, 6.596, 0.998], [10.438, 1.627, 10.819]], "O": [[4.255, 7.855, 4.232], [7.558, 3.628, 10.43], [9.526, 6.869, 8.702], [1.85, 10.478, 2.008], [6.785, 0.371, 1.667], [0.214, 7.874, 1.734], [3.349, 2.42, 5.64], [0.834, 4.457, 7.526], [1.443, 8.159, 4.247], [6.358, 9.607, 8.494], [6.537, 4.972, 4.797], [6.091, 3.26, 2.662], [1.613, 1.958, 7.434], [10.352, 0.813, 8.738], [4.186, 4.939, 6.244], [2.426, 9.309, 9.365], [9.955, 1.012, 1.891], [6.245, 1.347, 8.374], [10.141, 9.804, 0.404], [3.211, 2.35, 1.552], [8.267, 0.947, 10.498], [8.544, 6.8, 6.385], [8.164, 1.126, 4.302], [5.999, 7.345, 7.032], [8.77, 3.792, 4.571], [9.666, 5.791, 0.228], [7.057, 6.558, 9.297], [10.606, 0.06, 4.242], [6.142, 5.684, 1.681], [10.53, 2.125, 5.72], [5.44, 2.461, 0.297], [7.064, 8.63, 4.769], [3.686, 4.357, 3.147], [0.485, 3.049, 1.013], [6.536, 4.402, 7.814], [8.023, 7.788, 0.666], [8.44, 2.004, 7.32], [3.667, 0.23, 8.163], [2.583, 10.3, 4.864], [9.181, 4.438, 7.464], [8.694, 9.633, 2.646], [3.367, 8.428, 6.862], [1.12, 2.353, 3.708], [8.697, 6.378, 3.364], [8.455, 9.854, 6.837], [1.052, 5.532, 2.532], [5.399, 10.59, 5.843], [1.022, 10.277, 6.769], [3.241, 7.828, 1.528], [6.002, 2.555, 5.752], [4.101, 2.955, 8.327], [5.899, 9.108, 0.398], [8.693, 3.271, 2.141], [4.514, 10.323, 2.916], [8.644, 9.216, 9.437], [4.505, 7.575, 9.467], [4.103, 0.035, 0.18], [5.178, 4.996, 10.143], [9.722, 8.343, 4.623], [0.984, 7.564, 7.043], [1.078, 7.11, 10.047], [0.085, 5.606, 5.086], [10.049, 3.259, 9.616], [2.844, 4.896, 0.729], [1.499, 0.969, 10.448], [3.128, 5.623, 8.353]]}}, "structure_relaxed_by_dft": {"cubic_cell_side_angstrom": 10.83, "positions_angstrom": {"Al": [[8.221, 7.339, 4.743], [2.661, 0.807, 0.93], [5.241, 10.419, 1.426], [1.807, 8.896, 5.895]], "Hf": [[1.792, 3.613, 2.303], [6.141, 7.018, 0.177], [4.828, 3.854, 4.675], [7.819, 8.029, 7.909], [7.673, 3.598, 6.217], [4.625, 4.104, 1.275], [10.419, 2.661, 7.643], [4.553, 9.66, 9.405], [2.392, 7.476, 8.483], [8.582, 10.115, 4.756], [3.093, 9.035, 3.163], [8.829, 4.875, 9.562], [9.759, 2.118, 3.715], [8.055, 9.833, 0.75], [5.155, 8.643, 5.703], [10.799, 6.861, 3.61], [8.088, 0.277, 8.415], [1.607, 0.165, 8.536], [5.85, 3.109, 9.301], [5.167, 5.886, 8.133], [9.927, 7.715, 10.552], [7.261, 2.22, 1.179], [2.742, 3.862, 7.226], [4.816, 1.271, 6.823], [7.601, 4.721, 3.067], [10.74, 9.935, 2.379], [1.459, 1.087, 5.334], [10.456, 6.029, 6.887], [1.86, 6.59, 0.99], [10.421, 1.63, 10.815]], "O": [[4.254, 7.841, 4.224], [7.546, 3.609, 10.426], [9.515, 6.855, 8.689], [1.839, 10.466, 2.006], [6.77, 0.357, 1.649], [0.21, 7.856, 1.718], [3.357, 2.424, 5.635], [0.827, 4.452, 7.523], [1.423, 8.178, 4.231], [6.36, 9.591, 8.495], [6.544, 4.965, 4.8], [6.082, 3.264, 2.679], [1.616, 1.962, 7.426], [10.339, 0.81, 8.731], [4.215, 4.927, 6.244], [2.423, 9.306, 9.352], [9.966, 0.999, 1.898], [6.24, 1.342, 8.376], [10.118, 9.782, 0.414], [3.201, 2.352, 1.548], [8.264, 0.943, 10.493], [8.541, 6.788, 6.369], [8.15, 1.13, 4.277], [6.0, 7.338, 7.021], [8.773, 3.789, 4.554], [9.641, 5.777, 0.225], [7.042, 6.551, 9.276], [10.588, 0.061, 4.247], [6.142, 5.668, 1.678], [10.513, 2.116, 5.719], [5.426, 2.461, 0.311], [7.05, 8.617, 4.77], [3.677, 4.356, 3.151], [0.473, 3.046, 1.036], [6.549, 4.388, 7.826], [7.999, 7.768, 0.653], [8.431, 2.003, 7.316], [3.665, 0.246, 8.164], [2.593, 10.292, 4.873], [9.174, 4.434, 7.45], [8.68, 9.626, 2.649], [3.364, 8.43, 6.855], [1.128, 2.353, 3.716], [8.704, 6.37, 3.363], [8.447, 9.842, 6.833], [1.067, 5.532, 2.533], [5.419, 10.582, 5.857], [1.014, 10.269, 6.768], [3.238, 7.824, 1.512], [6.012, 2.551, 5.755], [4.101, 2.961, 8.314], [5.873, 9.095, 0.392], [8.682, 3.256, 2.132], [4.506, 10.329, 2.918], [8.642, 9.201, 9.427], [4.49, 7.572, 9.43], [4.085, 0.042, 0.178], [5.174, 4.996, 10.133], [9.713, 8.342, 4.613], [0.985, 7.561, 7.035], [1.073, 7.107, 10.023], [0.102, 5.599, 5.08], [10.037, 3.259, 9.606], [2.841, 4.892, 0.725], [1.489, 0.976, 10.438], [3.124, 5.615, 8.331]]}}, "run_times": ["melt and quench on the learned potential PET-MAD-S 1.6, 6 runs (98 to 103 atoms): 3,979 to 9,677 s each on 4 vCPUs (AMD EPYC, Intel Xeon).", "r²SCAN+rVV10 relaxation in VASP, 6 runs (98 to 103 atoms): 263 to 471 s each on 16 vCPUs (AMD EPYC, Intel Xeon).", "r²SCAN response to a field in VASP, 4 runs (100 to 103 atoms): 785 to 1,707 s each on 16 vCPUs (AMD EPYC, Intel Xeon).", "r²SCAN+rVV10 force constants in VASP, 4 runs (100 to 103 atoms): 533 to 1,133 s each on 16 vCPUs (AMD EPYC, Intel Xeon).", "r²SCAN+rVV10 elastic constants in VASP, 6 runs (98 to 103 atoms): 902 to 1,837 s each on 16 vCPUs (AMD EPYC, Intel Xeon).", "HSE06 levels in VASP, 4 runs (100 to 103 atoms): 156 to 307 s each on 16 vCPUs (AMD EPYC, Intel Xeon).", "r²SCAN optical spectrum in VASP, 4 runs (100 to 103 atoms): 487 to 559 s each on 16 vCPUs (AMD EPYC, Intel Xeon)."]}